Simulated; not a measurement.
{"formula": "Ti5CoPd4", "space_group": "Pmm2", "property": "plasma frequency and Fermi velocity", "method": {"name": "r²SCAN", "program": "The DFT code and BoltzTraP2 26.3.1", "known_error": "In our tests on 28 metals, its plasma frequencies missed the measured ones by 13% in the median and were mostly too high, most of all in the magnets Fe and FeSn, at 1.7 and 2.6 times the measured."}, "notes": ["BoltzTraP2 interpolated the bands from 15390 irreducible k-points. The sums over the Fermi surface are at 300 K, without spin–orbit coupling. The plasma frequency is Drude's, unscreened. All electrons are taken to have one mean free path λ, which isn't calculated. Correlations that make electrons heavier are left out.", "These are the figures of the magnetic order that is given, and can change much with that order.", "The remaining notes are on the crystal's structure and ground state.", "r²SCAN puts the magnetic metals Cr, Fe and Co too low in energy beside many of their compounds, so one that has been made can seem unstable, most of all where that element is among its competing phases.", "r²SCAN can give a metal moments that are too large, or that the real one lacks, and can choose the wrong order."], "caution": "The crystal's structure or ground state is in some doubt; see the notes after the results.", "values": {"plasma_frequency_eV": 3.19, "rms_fermi_velocity_1e5_m_per_s": 2.58, "resistivity_times_mean_free_path_1e-16_ohm_m2": 13.7, "lowest_plasma_frequency_eV": 2.67, "highest_plasma_frequency_eV": 3.79, "resistivity_times_mean_free_path_along_best_axis_1e-16_ohm_m2": 9.93, "resistivity_times_mean_free_path_along_worst_axis_1e-16_ohm_m2": 18.7}, "structure": {"cell": {"a": 2.871, "b": 14.27, "c": 3.684}, "sites": [["Ti", "1a", 0, 0, 0], ["Ti", "2g", 0, 0.2026, 0.0002], ["Ti", "2g", 0, 0.4087, 0.9965], ["Co", "1d", 0.5, 0.5, 0.4886], ["Pd", "2h", 0.5, 0.1011, 0.5], ["Pd", "2h", 0.5, 0.3035, 0.5017]], "relaxed_in": "r²SCAN", "starting_structure": "a calculated one from the Alexandria database"}, "ground_state": {"method": "r²SCAN", "program": "dft", "energy_above_hull_meV_per_atom": 60, "magnetic_order": "antiferromagnetic"}, "notes_on_the_results": {"notes": ["The plasma frequency is 3.79 eV along a, 3.02 along c and 2.67 along b, with a root mean square of 3.19. On their own k-mesh, these sums have 0.89 states per eV and atom at the Fermi level.", "The resistivity times λ is 9.93 × 10⁻¹⁶ Ω m² along a, 15.4 along c and 18.7 along b, with a harmonic mean of 13.7.", "The remaining notes are on the crystal's structure and ground state.", "The crystal's structure is within 0.1 Å of space group Pmmm.", "The crystal's relaxation began in space group P4/mmm with 10 atoms in the primitive cell, and didn't keep that symmetry.", "Against the structure on which the magnetic orders were first compared, the lowest one's relaxation strains the crystal by up to 12.6%."]}, "run_times": {"this_property": ["r²SCAN single point with band energies, 105 runs (20 atoms, 288 k-points, spin-polarised): from 85 s (bands at 63 k-points) to 8.3 min (bands at 275 k-points) on 16 vCPUs, summing to 5.0 h.", "BoltzTraP2, band interpolation and Boltzmann transport, 5 runs (20 atoms): from 4 s (38 bands, 63 irreducible k-points) to 34 s (42 bands, 2,140 irreducible k-points) on 4 vCPUs (AMD EPYC), summing to 63 s.", "BoltzTraP2, band interpolation and Boltzmann transport, 2 runs (20 atoms, 42 bands): 2.3 min (5,691 irreducible k-points) and 17 min (15,390 irreducible k-points) on 32 vCPUs.", "Together these used 90 vCPU-hours."]}}